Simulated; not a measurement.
{"formula": "SrSnSe2", "space_group": "P2_1/m", "property": "relaxed structure and formation energy", "method": {"name": "r²SCAN+rVV10", "program": "dft"}, "notes": ["A learned potential took the relaxation's first steps, and DFT finished it. No distortion of lower symmetry was looked for, except any that an order of spins or orbitals brings, so the crystal may be unstable against one.", "The values with spin–orbit coupling rest on a further run, with no atom moved. All the others leave it out.", "The hull is built from a list of measured and predicted phases of these elements, in the same method. Most of those were relaxed by a learned potential and then loosely by DFT, which in a few left the potential's cell as it was.", "A label such as Se1 counts that element's sites, in the structure's order.", "The formation energy is relative to fcc Sr (ferromagnetic in r²SCAN+rVV10, unlike the real metal; the moments lower that metal by about 8 meV per Sr atom), grey Sn and trigonal Se."], "caution": "Some of these results are doubtful; see the notes after them.", "values": {"formation_energy_eV_per_atom": -1.392, "energy_above_hull_meV_per_atom": 41, "cohesive_energy_eV_per_atom": 4.1, "band_gap_eV": 0.72, "gap_is_direct": false, "least_direct_gap_eV": 0.75, "density_g_per_cm3": 5.18, "volume_Å3_per_atom": 29.2, "magnetic_order": "none", "formation_energy_with_spin_orbit_eV_per_atom": -1.385, "band_gap_with_spin_orbit_eV": 0.68, "least_direct_gap_with_spin_orbit_eV": 0.71, "dimensions_of_bonding": 3, "is_polar": false, "nearest_neighbours_Å": {"Sn–Se": 2.85, "Sr–Se": 3.07}, "neighbours": {"Sr": "6 Se (2 at 3.07, 3 at 3.08 and 1 at 3.15 Å) [SrSe₆ octahedron, angles 87 to 94°]", "Sn": "6 Se at 2.85 to 3.32 Å [SnSe₆ octahedron, uneven bonds, angles 81 to 98°]", "Se1": "5 Sn (2 at 2.85, 1 at 3.04 and 2 at 3.32 Å) and 1 Sr at 3.08 Å", "Se2": "1 Sn at 3.06 Å and 5 Sr (2 at 3.07, 2 at 3.08 and 1 at 3.15 Å)"}, "lowest_mixture_of_other_formulas": [{"formula": "SnSe", "space_group": "Pnma", "share_of_atoms": 0.5, "formation_energy_eV_per_atom": -0.478, "structure_is_from": "the Materials Project"}, {"formula": "SrSe", "space_group": "Fm-3m", "share_of_atoms": 0.5, "formation_energy_eV_per_atom": -2.388, "structure_is_from": "the Materials Project"}], "energy_above_that_mixture_meV_per_atom": 41}, "structure": {"cell": {"a": 4.396, "b": 4.315, "c": 12.319, "beta": 90.78}, "sites": [["Sr", "2e", 0.2524, 0.25, 0.1286], ["Sn", "2e", 0.2283, 0.25, 0.6245], ["Se", "2e", 0.1962, 0.25, 0.3778], ["Se", "2e", 0.246, 0.25, 0.8729]], "relaxed_in": "r²SCAN+rVV10", "before_relaxation": {"source": "a calculated one from the Open Quantum Materials Database", "space_group": "P2_1/m", "cell": {"a": 4.407, "b": 4.364, "c": 12.411, "beta": 90.42}, "sites": [["Sr", "2e", 0.2472, 0.25, 0.1289], ["Sn", "2e", 0.2346, 0.25, 0.6247], ["Se", "2e", 0.2029, 0.25, 0.3777], ["Se", "2e", 0.2514, 0.25, 0.8728]]}}, "notes_on_the_results": {"notes": ["Through its 6 Se, Sr shares edges with 8 Sr and 4 Sn, and corners with 4 Sr (Sr–Se–Sr 179°) and 2 Sn. Through its 6 Se, Sn shares edges with 4 Sr and 8 Sn, and corners with 2 Sr and 4 Sn (Sn–Se–Sn 171°).", "Another structure of this formula, one from Alexandria in space group Cm, lies 23 meV per atom below the crystal. That structure has a formation energy of −1.415 eV per atom and 29.4 Å³ per atom, and is listed with 4 atoms in its primitive cell. On its own mesh of k-points, that structure's gap is 0.6 eV in r²SCAN+rVV10 (a full calculation, which looks between those k-points, may find it up to 1 eV narrower, or closed).", "No moments survive from a start with parallel spins.", "The band gap is indirect, from a point near k = (0.46, 0, −0.51) to a point near k = (0.45, 0, 0). At their nearest, the two edges' k-points lie 0.25 Å⁻¹ apart. The least direct gap lies at a point near k = (0.46, 0, −0.39). Here k is in the reciprocal axes of the conventional cell.", "At its size, the gap in r²SCAN+rVV10 is typically 20 to 40% too narrow, by our tests, and can be under half the real one."], "on_the_method": {"known_error": "On compounds with a large volume per atom in our tests, it missed measured formation enthalpies by 0.06 eV per atom and volumes by 1.7% on average. Its competing phases and elements may have used any of our builds. Put on one zero, their energies agreed within 0.13 meV per atom in nine of ten, but about one magnetic run in fifty ended in another state."}}, "run_times": {"relaxation_and_ground_state": ["The learned potential PET-MAD, first guess at the structure, which DFT may not use (8 atoms): 14 s on 4 vCPUs (AMD EPYC).", "r²SCAN+rVV10 single point, 2 runs (8 atoms): 9 s (50 k-points) and 13 s (36 k-points, spin-polarised) on 4 vCPUs.", "r²SCAN+rVV10 relaxation, 3 runs (8 atoms): from 9 s (80 k-points, 7 steps) to 17 s (168 k-points, 6 steps) on 16 vCPUs (AMD EPYC), summing to 38 s.", "r²SCAN+rVV10 single point with band energies, 2 runs (8 atoms, 100 k-points): 8 s (bands at 49 k-points) and 10 s (bands at 177 k-points) on 16 vCPUs (AMD EPYC).", "r²SCAN+rVV10 single point with band energies, 2 runs (8 atoms, 100 k-points): 17 s (bands at 30 k-points) and 22 s (bands at 44 k-points) on 4 vCPUs.", "r²SCAN+rVV10+SOC single point with band energies (8 atoms, 50 k-points, bands at 14 k-points): 14 s on 16 vCPUs (AMD EPYC).", "Together these used 24 vCPU-minutes."]}}